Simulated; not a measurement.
{"formula": "Sc3HfNi8", "space_group": "R3m", "property": "orbital make-up of the electronic states", "method": {"name": "r²SCAN, with Löwdin's projections of the states", "program": "our DFT code", "known_error": "In our tests on 61 crystals, our DFT code and VASP agreed within 0.05 eV on a centre and 1 point on a share nine times in ten, but another choice of orbitals often changes a share by 10 to 60% of itself, and typically moves a centre by 0.1 eV, or by 0.3 for an early metal's d and 0.7 for a metal's p."}, "notes": ["Our DFT code projects the states on free atoms' orbitals, made orthogonal by Löwdin's method, and our own script averages over energy, so counts and shares are approximate.", "A shell's centre is the mean energy of the middle 80% of its filled states, over all its element's atoms, and its marks are the means around their 10% and 90% points. Its count includes its share of the bonds, so a formally empty shell has one too.", "Energies are from the Fermi level, and states are counted down to −12 eV, or −17 for Sc 3d and Hf 5d. A shell may have gaps between its marks, so its centre is a mean and needn't be a level. Weight in a distant band can pull a mark far out, and the centre too.", "Densities of states are of both spins, and are converged to about 5%, except beside narrow peaks and in dips. Those at the Fermi level are averaged over about 0.1 eV, so beside a steep edge they take in its tail.", "The rest of the states lies in shells that aren't named, such as most elements' outer s, or in no orbital, as between the atoms. Most metals' empty p shells aren't projected on, so their neighbours' counts and shares take in part of that weight.", "The d shell of Sc is wide enough to take in part of the neighbours' states, so its weight in the filled states and at the Fermi level can be too high.", "These states are calculated without spin–orbit coupling, which would split Hf 5d."], "values": {"filled_shells": {"Sc 3d": {"electrons_per_atom": 2.0, "centre_eV": -2.4, "lower_mark_eV": -4.5, "upper_mark_eV": -0.4}, "Hf 5d": {"electrons_per_atom": 3.2, "centre_eV": -2.75, "lower_mark_eV": -4.8, "upper_mark_eV": -0.6}, "Ni 3d": {"electrons_per_atom": 8.8, "centre_eV": -2.18, "lower_mark_eV": -3.7, "upper_mark_eV": -0.8}}, "states_at_the_fermi_level_per_eV_per_atom": 0.78, "mean_states_per_eV_per_atom_in_ranges_from_the_fermi_level": {"−1.5 to 0 eV": 1.47, "−0.3 to 0 eV": 0.67, "0 to 0.3 eV": 0.64, "0 to 1.5 eV": 1.11}, "shares_at_the_fermi_level_percent": {"Ni 3d": 47, "Sc 3d": 20, "Hf 5d": 8, "the rest": 24}, "states_at_the_fermi_level_per_eV_per_atom_of_its_element": {"Sc 3d": 0.63, "Hf 5d": 0.74, "Ni 3d": 0.56}}, "structure": {"cell": {"a": 4.844, "c": 23.727}, "sites": [["Sc", "3a", 0, 0, 0], ["Sc", "3a", 0, 0, 0.1247], ["Sc", "3a", 0, 0, 0.4964], ["Hf", "3a", 0, 0, 0.6218], ["Ni", "3a", 0, 0, 0.3108], ["Ni", "3a", 0, 0, 0.8106], ["Ni", "9b", 0.1656, 0.8344, 0.8948], ["Ni", "9b", 0.1675, 0.8325, 0.3933]], "relaxed_in": "r²SCAN", "starting_structure": "a calculated one from the Alexandria database"}, "ground_state": {"method": "r²SCAN", "program": "our DFT code", "energy_above_hull_meV_per_atom": 11, "magnetic_order": "none"}, "notes_on_the_results": {"notes": ["Within 1.5 eV of the Fermi level the density of states, per eV and atom and averaged over about 0.1 eV, is highest (3.05) at −1.30 eV. It stays above half of that from −1.53 to −0.88 eV, which reaches beyond those 1.5 eV. Within 1.5 eV of the Fermi level it is lowest (0.54) at +0.45 eV."]}, "run_times": {"this_property": ["Our DFT code, r²SCAN single point with density of states (12 atoms, 9×9×9 k-mesh, 16×16×16 k-mesh for the density of states): 95 s on 16 vCPUs (AMD EPYC)."]}}